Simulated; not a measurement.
{"material": "amorphous SiO₂/largely crystalline HfO₂ with an oxide layer of 75% Ca and 25% W", "family": "dipole layers between amorphous silica and largely crystalline hafnia", "design": {"dopant": "W", "codopant": "Ca", "share": 75}, "added_cations_1e14_per_cm2": {"Ca": 5.44, "W": 1.81}, "method": "Learned potentials made this structure. NEP89 quenched the two films, and PET-MAD relaxed them, and then, with every mass set to 25 u, melted the middle of the stack at 5000 K, held it at 3200 K for 4.5 ps, cooled it to 1400 K in 9 ps and then to 100 K, and relaxed it. r²SCAN at 500 eV (PAW, Γ point, dipole correction) then relaxed it for up to 12 steps, towards 0.12 eV/Å. Atoms tagged 0 stayed where the potentials put them, and those tagged 2 moved as one body. The undoped stacks' and crystalline oxides' values were calculated beforehand in the DFT code, with the same PAW files. A threshold shift is the vacuum step of a blank, which is the same stack with a layer of HfO₂, less this stack's.", "check_against_measurements": "This method missed its check: for six elements, differences between mean shifts were 0.32 V off, where 0.25 was allowed and predicting no change gives 0.44. That supports a large change's direction, and not its size. The other quantities are unchecked. No measured shift was compared for Ca. No measured shift was compared for W.", "limits": "There is no silicon channel, gate metal or fixed charge, and the layer was put at the interface by hand. The potentials have no explicit long-range electrostatics. PET-MAD's energies favour large dipoles more than r²SCAN's do, so it probably exaggerates differences between layers. The slab's free faces can set its gap. The melt's height is fixed by an assumed volume for each oxide, which the added thickness mostly repeats.", "note": "This is one small glass. Its step scatters from glass to glass by 0.6 to 1.2 V, depending on the layer, so only the mean of many is a prediction. A state's shares are as the DFT code divides it among the atoms, and another division would give other shares.", "zero_of_the_shifts": "The blank only adds HfO₂ to HfO₂, which should shift nothing, yet its vacuum step lies 0.26 ± 0.05 V from that of the stack with no layer, for an unknown cause. So the zero of these shifts is unsure by about that much, and those from the blank were mostly more negative than the measured ones.", "threshold_shift_of_all_cells_V": {"mean": -0.67, "standard_error": 0.084, "cells": 128, "mean_from_the_stack_with_no_layer": -0.406}, "r2SCAN": {"vacuum_step_hafnia_less_silica_eV": -1.771, "slab_gap_eV": 2.736, "highest_filled_state_shares": {"O": 0.94, "Si": 0.05, "Hf": 0.0, "Ca": 0.01, "W": 0.0}, "lowest_empty_state_shares": {"O": 0.38, "Si": 0.0, "Hf": 0.06, "Ca": 0.01, "W": 0.55}, "threshold_shift_V": 0.495, "largest_force_left_eV_per_angstrom": 0.55, "dopants": {"Ca": {"effective_coordination_number": 4.32, "oxygen_bond_angstrom": 2.343, "share_of_its_oxygens_on_Si": 0.38, "share_of_its_oxygens_on_Hf": 0.62}, "W": {"effective_coordination_number": 4.15, "oxygen_bond_angstrom": 1.814, "share_of_its_oxygens_on_Si": 0.11, "share_of_its_oxygens_on_Hf": 0.56}}, "Si_O_Si_bridges": 43, "oxygens_on_one_Si": 10, "O_O_bonds": 0}, "structure_from_the_learned_potentials": {"cell_angstrom": [10.5, 10.5, 29.0], "elements": "O O O O O O Si O Si Si Si O O O O O Si Si Si O O O O O O Si Si Si O O O Si O O O O Si O O O O Si O O O O Si Si O O Si Si O O Si O O O O O Si Si Si Si O O O Si O O O Si O O Hf O O Hf Hf Hf O O O Hf O O O O Hf O O O Hf O O Hf O O O O Hf O Hf O O Hf O O O O O O Hf Hf Hf O Hf Hf O O O Hf Hf O Hf O O O Hf O Hf O O O O O O O O Hf Hf O O Hf Ca O W O O O Ca O O Ca O O Ca W Ca O Ca O O O", "tags": "01000110010010111010110110011101111010000110111101110000110000011010101022221112112112212212212122211122122221112211111112221112121121212122221111111111111111111111", "positions_angstrom": [[2.609, 7.785, 8.154], [7.142, 7.071, 12.114], [5.663, 5.964, 8.371], [4.306, 8.141, 6.206], [8.296, 1.01, 6.042], [7.762, 6.903, 9.624], [7.662, 8.267, 13.105], [8.242, 5.737, 7.366], [5.286, 4.387, 8.305], [6.425, 3.349, 11.135], [10.488, 8.053, 6.32], [6.395, 3.799, 7.295], [3.035, 2.955, 11.543], [2.153, 3.563, 5.586], [5.491, 3.64, 9.752], [0.987, 9.815, 9.458], [2.152, 4.368, 11.516], [8.825, 5.439, 5.879], [1.269, 8.252, 8.982], [3.838, 4.085, 7.643], [4.601, 1.127, 10.017], [1.413, 7.294, 12.957], [0.274, 1.742, 5.876], [0.126, 2.058, 9.926], [2.259, 9.79, 13.756], [6.728, 1.001, 6.372], [0.624, 3.317, 6.12], [3.316, 9.946, 12.528], [5.652, 3.413, 12.504], [9.295, 0.041, 10.744], [6.477, 1.127, 8.0], [5.646, 0.292, 9.116], [1.126, 4.493, 12.76], [6.746, 10.078, 10.05], [6.987, 7.653, 19.777], [6.797, 8.0, 7.39], [1.103, 3.103, 9.116], [1.538, 8.068, 5.802], [9.853, 0.628, 8.07], [2.889, 5.972, 6.13], [6.051, 10.086, 5.949], [2.414, 7.236, 11.66], [2.435, 2.135, 9.11], [4.785, 4.361, 5.226], [2.484, 0.442, 11.399], [1.372, 4.359, 10.084], [3.148, 1.64, 10.495], [10.341, 0.492, 9.566], [9.567, 6.902, 5.582], [7.483, 4.584, 10.99], [7.675, 0.278, 11.166], [7.919, 6.128, 11.029], [9.976, 4.324, 5.55], [4.895, 9.647, 8.27], [7.15, 6.618, 8.183], [6.222, 2.207, 5.389], [9.508, 6.048, 11.328], [1.391, 7.498, 10.403], [7.487, 4.775, 5.117], [0.604, 3.731, 7.674], [3.409, 4.463, 6.109], [5.507, 8.925, 6.952], [6.265, 3.812, 5.675], [6.316, 8.821, 15.934], [3.464, 8.45, 11.795], [0.049, 7.833, 7.971], [9.248, 7.898, 13.331], [2.859, 7.511, 6.57], [6.824, 8.194, 14.485], [9.984, 9.557, 5.971], [7.584, 9.784, 12.456], [9.77, 0.587, 6.463], [8.939, 3.659, 21.869], [1.946, 8.91, 21.876], [7.189, 10.324, 22.355], [3.689, 1.264, 23.883], [0.059, 4.847, 20.127], [10.298, 6.067, 13.051], [2.081, 3.262, 19.753], [5.441, 2.411, 23.457], [3.957, 7.795, 19.238], [5.341, 5.204, 18.306], [3.694, 8.955, 23.835], [0.259, 0.818, 18.575], [5.588, 10.332, 18.291], [1.942, 6.188, 22.067], [7.192, 6.515, 23.879], [8.982, 10.023, 18.168], [7.191, 5.074, 22.353], [1.942, 3.66, 21.872], [7.152, 2.308, 20.087], [5.444, 3.657, 21.87], [3.69, 10.323, 22.358], [9.194, 7.16, 18.615], [8.941, 8.908, 21.873], [7.212, 6.195, 18.347], [0.192, 6.514, 23.881], [5.439, 0.936, 22.069], [7.191, 1.265, 23.879], [9.016, 2.015, 18.322], [0.163, 5.777, 18.35], [1.925, 4.609, 18.189], [8.94, 2.412, 23.454], [3.692, 3.706, 23.829], [6.608, 7.722, 17.121], [1.943, 7.659, 23.459], [1.941, 0.938, 22.068], [0.19, 1.266, 23.881], [3.693, 6.513, 23.879], [3.62, 2.81, 15.688], [7.46, 10.08, 16.141], [3.62, 4.847, 20.214], [0.191, 10.325, 22.357], [3.691, 5.074, 22.353], [8.788, 8.786, 19.738], [0.203, 9.791, 20.153], [5.477, 3.545, 19.659], [3.411, 6.058, 18.418], [7.256, 4.88, 20.131], [1.762, 2.077, 18.076], [7.158, 5.218, 16.28], [5.442, 7.66, 23.455], [1.941, 2.411, 23.457], [0.19, 8.956, 23.832], [5.445, 9.042, 19.741], [3.705, 10.073, 20.304], [3.848, 2.356, 19.65], [8.941, 0.935, 22.067], [2.157, 8.91, 19.685], [5.439, 8.908, 21.87], [7.198, 1.047, 18.492], [7.286, 10.164, 20.209], [5.442, 6.186, 22.064], [0.256, 2.23, 20.117], [7.188, 8.957, 23.829], [0.061, 5.103, 16.345], [7.191, 3.708, 23.831], [0.062, 0.857, 16.48], [0.188, 3.707, 23.828], [0.191, 5.075, 22.354], [8.942, 7.66, 23.458], [8.942, 6.187, 22.067], [1.549, 7.135, 18.852], [8.929, 3.389, 19.799], [3.893, 1.179, 17.548], [4.796, 9.304, 15.882], [8.795, 4.519, 15.925], [8.752, 2.824, 15.725], [3.056, 5.744, 11.52], [8.975, 5.105, 14.221], [4.317, 2.154, 13.599], [10.258, 8.598, 15.951], [7.292, 1.872, 11.127], [1.515, 3.177, 16.177], [4.666, 0.162, 12.863], [3.465, 6.305, 16.487], [0.234, 9.529, 12.721], [9.382, 10.101, 15.896], [2.796, 8.474, 15.623], [9.484, 0.09, 14.219], [4.972, 4.549, 16.066], [1.896, 9.956, 18.08], [8.798, 4.676, 18.067], [5.923, 2.514, 17.875]]}, "structure_after_r2SCAN": {"cell_angstrom": [10.5, 10.5, 29.0], "elements": "O O O O O O Si O Si Si Si O O O O O Si Si Si O O O O O O Si Si Si O O O Si O O O O Si O O O O Si O O O O Si Si O O Si Si O O Si O O O O O Si Si Si Si O O O Si O O O Si O O Hf O O Hf Hf Hf O O O Hf O O O O Hf O O O Hf O O Hf O O O O Hf O Hf O O Hf O O O O O O Hf Hf Hf O Hf Hf O O O Hf Hf O Hf O O O Hf O Hf O O O O O O O O Hf Hf O O Hf Ca O W O O O Ca O O Ca O O Ca W Ca O Ca O O O", "tags": "01000110010010111010110110011101111010000110111101110000110000011010101022221112112112212212212122211122122221112211111112221112121121212122221111111111111111111111", "positions_angstrom": [[2.609, 7.785, 8.154], [7.322, 7.203, 12.174], [5.663, 5.964, 8.371], [4.306, 8.141, 6.206], [8.296, 1.01, 6.042], [7.742, 6.954, 9.625], [7.893, 8.441, 13.082], [8.242, 5.737, 7.366], [5.286, 4.387, 8.305], [6.479, 3.407, 11.144], [10.488, 8.053, 6.32], [6.395, 3.799, 7.295], [3.162, 3.076, 11.418], [2.153, 3.563, 5.586], [5.535, 3.69, 9.77], [1.029, 9.843, 9.431], [2.314, 4.467, 11.438], [8.825, 5.439, 5.879], [1.275, 8.275, 8.962], [3.838, 4.085, 7.643], [4.658, 1.208, 9.929], [1.658, 7.444, 12.877], [0.274, 1.742, 5.876], [0.184, 2.088, 9.912], [2.599, 9.941, 13.609], [6.728, 1.001, 6.372], [0.624, 3.317, 6.12], [3.549, 10.073, 12.303], [5.782, 3.398, 12.562], [9.346, 0.078, 10.695], [6.477, 1.127, 8.0], [5.67, 0.286, 9.109], [1.367, 4.653, 12.755], [6.788, 10.116, 10.056], [7.608, 8.33, 19.531], [6.797, 8.0, 7.39], [1.141, 3.156, 9.114], [1.538, 8.068, 5.802], [9.853, 0.628, 8.07], [2.889, 5.972, 6.13], [6.051, 10.086, 5.949], [2.591, 7.344, 11.537], [2.474, 2.206, 9.054], [4.785, 4.361, 5.226], [2.581, 0.532, 11.296], [1.401, 4.426, 10.073], [3.238, 1.761, 10.432], [10.396, 0.53, 9.539], [9.567, 6.902, 5.582], [7.484, 4.696, 11.043], [7.749, 0.36, 11.115], [7.985, 6.216, 11.033], [9.976, 4.324, 5.55], [4.895, 9.647, 8.27], [7.15, 6.618, 8.183], [6.222, 2.207, 5.389], [9.59, 6.121, 11.238], [1.424, 7.543, 10.391], [7.487, 4.775, 5.117], [0.604, 3.731, 7.674], [3.409, 4.463, 6.109], [5.507, 8.925, 6.952], [6.265, 3.812, 5.675], [6.7, 9.492, 15.752], [3.62, 8.576, 11.553], [0.049, 7.833, 7.971], [9.49, 8.09, 13.236], [2.859, 7.511, 6.57], [7.14, 8.481, 14.522], [9.984, 9.557, 5.971], [7.706, 9.949, 12.466], [9.77, 0.587, 6.463], [9.494, 4.38, 21.426], [2.501, 9.631, 21.432], [7.744, 11.045, 21.911], [4.244, 1.985, 23.44], [0.64, 5.546, 19.65], [10.53, 6.254, 12.881], [2.567, 4.0, 19.31], [5.996, 3.132, 23.014], [4.46, 8.462, 18.833], [5.881, 5.878, 17.923], [4.25, 9.676, 23.391], [0.803, 1.515, 18.129], [6.13, 11.097, 17.893], [2.497, 6.909, 21.623], [7.747, 7.236, 23.435], [9.53, 10.695, 17.688], [7.746, 5.794, 21.909], [2.497, 4.381, 21.428], [7.683, 3.033, 19.654], [5.999, 4.378, 21.427], [4.245, 11.044, 21.914], [9.713, 7.83, 18.168], [9.496, 9.629, 21.429], [7.736, 6.888, 18.093], [0.748, 7.235, 23.437], [5.995, 1.657, 21.625], [7.746, 1.986, 23.435], [9.584, 2.684, 17.953], [0.689, 6.42, 17.836], [2.46, 5.312, 17.698], [9.495, 3.132, 23.01], [4.247, 4.427, 23.385], [6.832, 8.613, 17.15], [2.498, 8.38, 23.015], [2.496, 1.659, 21.624], [0.746, 1.987, 23.438], [4.248, 7.234, 23.436], [4.217, 3.181, 15.426], [7.909, 10.687, 15.736], [4.134, 5.563, 19.777], [0.746, 11.046, 21.913], [4.246, 5.794, 21.909], [9.351, 9.492, 19.298], [0.754, 10.494, 19.701], [5.968, 4.248, 19.26], [3.96, 6.727, 17.963], [7.772, 5.596, 19.751], [2.239, 2.801, 17.633], [7.652, 6.073, 15.994], [5.997, 8.381, 23.011], [2.496, 3.132, 23.013], [0.745, 9.677, 23.388], [6.034, 9.679, 19.222], [4.268, 10.741, 19.833], [4.324, 3.075, 19.29], [9.496, 1.656, 21.623], [2.71, 9.577, 19.25], [5.994, 9.629, 21.426], [7.709, 1.813, 18.038], [7.858, 10.875, 19.734], [5.997, 6.906, 21.62], [0.802, 2.904, 19.722], [7.744, 9.678, 23.385], [0.405, 5.467, 15.905], [7.746, 4.429, 23.387], [0.512, 1.577, 16.007], [0.743, 4.428, 23.384], [0.746, 5.796, 21.91], [9.497, 8.381, 23.014], [9.497, 6.908, 21.623], [2.06, 7.846, 18.265], [9.491, 4.05, 19.41], [4.324, 1.814, 17.322], [5.27, 10.204, 15.513], [9.046, 4.962, 15.707], [8.478, 3.324, 15.727], [3.218, 5.85, 11.359], [9.149, 5.194, 13.916], [5.41, 1.737, 13.975], [10.784, 9.279, 15.543], [7.38, 1.953, 11.076], [2.104, 3.707, 15.552], [4.948, 0.221, 12.527], [4.079, 6.939, 16.049], [0.564, 9.686, 12.608], [9.852, 10.747, 15.509], [3.234, 9.111, 15.544], [9.841, 0.65, 13.806], [5.517, 4.993, 15.632], [2.456, 10.634, 17.631], [9.268, 5.328, 17.741], [6.384, 3.248, 17.495]]}, "run_times": ["melt and quench of 2 cells with the learned potential PET-MAD, 64 runs (164 atoms): 2,000 to 4,723 s each on 4 vCPUs (AMD EPYC, Intel Xeon).", "r²SCAN relaxation, 128 runs (164 atoms): 108 to 701 s each on 16 vCPUs (AMD EPYC, Intel Xeon).", "HSE06 single point, 4 runs (164 atoms): 412 to 460 s each on 16 vCPUs (AMD EPYC)."]}